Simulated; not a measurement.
{"formula": "BaTiRuO6", "space_group": "P312", "property": "phonon spectrum", "method": {"name": "harmonic phonons by finite displacements in r²SCAN", "program": "Our DFT code for the forces and phonopy 4.13 for the interpolation, with our own scripts for the force constants and sums", "known_error": "In our tests of r²SCAN, 11 of 136 crystals with a measured structure had an imaginary mode, and in 7 crystals whose lowest mode was at 20i to 73i cm⁻¹, VASP's lay within 9 cm⁻¹ of it."}, "notes": ["The force constants are from frozen waves at 6 distinct wavevectors, on a superlattice that is at least 10 Å across.", "Its magnetic state has less symmetry than its space group, as has any distortion that comes with it, which can split modes, and where it makes two kinds of one named point, the softer is listed.", "The LO–TO splitting is from Born charges and ε∞ found by perturbation theory in our DFT code with PBEsol+U, on the crystal as relaxed in PBEsol+U, with a U of 3.5 eV on Ru, so the longitudinal modes and the highest frequency are less sure than the rest.", "The zone's boundary is listed only where a wave doubles the cell.", "The dispersion's lines are in the reciprocal axes of the conventional cell, and run from Γ up to the wave that doubles the primitive cell. A point with * is interpolated, which is least sure for the lowest branches, and can make a real mode imaginary. At ζ = 0 the longitudinal modes have their shift for that direction. The moments make some equivalent directions unlike. Each line is only one of those, and its indices don't say which.", "A negative frequency is an imaginary one.", "The remaining notes are on the crystal's structure and ground state.", "r²SCAN can choose the wrong magnetic order, or give one to a crystal that really has none."], "caution": "Some of these results are doubtful; see the notes after them.", "structure": {"cell": {"a": 5.189, "c": 5.679}, "sites": [["Ba", "1a", 0, 0, 0], ["Ti", "1d", "1/3", "2/3", 0.5], ["Ru", "1f", "2/3", "1/3", 0.5], ["O", "6l", 0.4037, 0.0063, 0.6947]], "relaxed_in": "r²SCAN", "starting_structure": "a calculated one from the Alexandria database"}, "values": {"has_imaginary_modes": true, "most_imaginary_frequency_cm-1": -123, "most_imaginary_at": "M", "highest_frequency_cm-1": 721, "optical_frequencies_at_gamma_cm-1": [-15, 85, 87, 97, 123, 184, 209, 210, 248, 290, 291, 324, 388, 431, 449, 461, 480, 506, 510, 603, 627, 660, 670, 716], "frequencies_at_zone_boundary_cm-1": {"M": [-123, 44, 60, 63, 97, 118, 143, 181, 187, 208, 228, 256, 277, 308, 324, 413, 424, 474, 486, 515, 536, 577, 585, 645, 659, 661, 700], "L": [-116, -25, 75, 83, 93, 128, 147, 172, 195, 196, 224, 258, 274, 308, 330, 416, 419, 481, 514, 524, 532, 576, 594, 628, 647, 666, 688], "A": [-16, 56, 62, 67, 72, 98, 108, 128, 173, 197, 215, 254, 293, 294, 324, 401, 432, 451, 471, 488, 507, 524, 617, 626, 666, 703, 713]}, "dispersion_cm-1": {"(ζ, 0, 0)": {"ζ = 0": [-15, 0, 0, 0, 85, 95, 97, 124, 184, 209, 210, 250, 290, 316, 332, 426, 432, 458, 480, 504, 507, 559, 604, 628, 666, 670, 716], "ζ = 1/4*": [-50, 30, 56, 67, 82, 98, 124, 162, 189, 199, 222, 254, 268, 322, 330, 409, 445, 466, 484, 501, 523, 572, 598, 629, 654, 669, 717], "ζ = 1/2": [-62, 35, 53, 79, 104, 126, 139, 176, 197, 198, 217, 254, 263, 320, 331, 393, 446, 481, 496, 502, 539, 567, 601, 631, 642, 665, 719]}, "(ζ, ζ, 0)": {"ζ = 0": [-15, 0, 0, 0, 86, 94, 97, 123, 184, 209, 210, 248, 291, 310, 341, 400, 431, 461, 480, 502, 506, 580, 604, 630, 662, 671, 716], "ζ = 1/6*": [-98, 46, 57, 68, 86, 99, 135, 165, 189, 206, 225, 243, 281, 314, 333, 406, 438, 460, 484, 505, 525, 582, 595, 637, 653, 668, 710], "ζ = 1/3*": [-50, 54, 58, 95, 102, 111, 154, 184, 190, 203, 221, 237, 280, 301, 343, 389, 445, 471, 498, 506, 542, 560, 598, 640, 650, 665, 709], "ζ = 1/2": [-62, 35, 53, 79, 104, 126, 139, 176, 197, 198, 217, 254, 263, 320, 331, 393, 446, 481, 496, 502, 539, 567, 601, 631, 642, 665, 719]}, "(0, 0, ζ)": {"ζ = 0": [-14, 0, 0, 0, 85, 87, 123, 128, 184, 209, 222, 248, 290, 292, 324, 388, 431, 449, 463, 485, 506, 510, 627, 632, 670, 692, 716], "ζ = 5/24*": [-19, 30, 31, 56, 81, 85, 118, 129, 180, 205, 220, 250, 291, 293, 324, 393, 432, 450, 465, 486, 506, 515, 624, 630, 668, 696, 716], "ζ = 1/4*": [-19, 35, 37, 65, 80, 84, 116, 129, 179, 203, 219, 251, 292, 293, 324, 395, 432, 450, 466, 486, 506, 516, 622, 630, 667, 697, 715], "ζ = 1/2": [-16, 56, 62, 67, 72, 98, 108, 128, 173, 197, 215, 254, 293, 294, 324, 401, 432, 451, 471, 488, 507, 524, 617, 626, 666, 703, 713]}}, "density_of_states": {"bin_width_cm-1": 40, "percent_of_modes": [1, 9, 8, 4, 9, 6, 5, 5, 4, 2, 3, 6, 8, 4, 5, 5, 8, 4, 0], "percent_imaginary": 3.7}, "mean_frequency_cm-1": null, "zero_point_energy_meV_per_atom": null, "vibrational_entropy_J_per_K_mol_atoms": null, "isochoric_heat_capacity_J_per_K_mol_atoms": null}, "ground_state": {"method": "r²SCAN", "program": "our DFT code", "energy_above_hull_meV_per_atom": 62, "magnetic_order": "antiferromagnetic", "kind_of_order_is_decided_in_this_method": false}, "notes_on_the_results": {"notes": ["There are imaginary modes at 6 of the 6 wavevectors that were calculated. The lowest calculated mode is 123i cm⁻¹ at M. It has 58% of its kinetic energy on Ti, 22% on O and 20% on Ru. Ti moves furthest. So the crystal would distort at 0 K, unless zero-point motion prevents it. Heat can make such a structure stable, which harmonic phonons can't show.", "The optical frequencies at Γ are without the shift of the longitudinal modes, which takes none above the highest.", "The sums over the modes don't count as values, since they need every mode to be real. With every imaginary mode, which is 3.7% of all, taken as a real one of the same size, the sums over the zone give a mean frequency of 341 cm⁻¹, a zero-point energy of 63.4 meV per atom, and at 298 K an entropy of 22.9 and a heat capacity of 19.3 J/(K·mol of atoms). The lowest gap in the spectrum runs from 347 to 387 cm⁻¹.", "The forces are those of its calculated antiferromagnetic order at 0 K.", "The remaining notes are on the crystal's structure and ground state.", "The magnetic order is undecided, since the lowest states are too close to rank with confidence.", "A distortion to a lower symmetry strains the crystal by up to 2.6% and shifts atoms by up to 0.06 Å, which is averaged out in the structure that is given.", "Without a U, the gap in r²SCAN of a compound with moments on an open d shell can be several times too narrow.", "The ground state leaves out spin–orbit coupling, which is strong on Ru, and can change or remove the moments, and with them the order and any gap."]}, "run_times": {"this_property": ["Our DFT code, r²SCAN single point, 128 runs (spin-polarised): from 18 s (18 atoms, 240 k-points) to 95 s (36 atoms, 120 k-points) on 16 vCPUs, summing to 2.1 h.", "Our DFT code, PBEsol+U single point, 12 runs (18 atoms, spin-polarised): from 8 s (24 k-points, light settings) to 37 s (45 k-points) on 4 vCPUs (AMD EPYC), summing to 3.8 min.", "Our DFT code, PBEsol+U single point, 2 runs (18 atoms, spin-polarised): 14 s (144 k-points) and 19 s (192 k-points) on 16 vCPUs (AMD EPYC).", "Our DFT code, PBEsol+U search for the lowest filling of the orbitals, 2 runs (18 atoms, 12 k-points, spin-polarised, light settings): 7 to 23 s each on 4 vCPUs (AMD EPYC).", "Our DFT code, PBEsol+U relaxation (18 atoms, 75 k-points, spin-polarised, 8 steps): 33 s on 16 vCPUs (AMD EPYC).", "Our DFT code, PBEsol+U single point with band energies, 2 runs (18 atoms, 144 k-points, spin-polarised): 19 s (bands at 31 k-points) and 54 s (bands at 151 k-points) on 16 vCPUs (AMD EPYC).", "Our DFT code, PBEsol+U DFPT permittivity and Born charges with their ground state (18 atoms, 144 k-points, further k-points of its own for the field's response, spin-polarised): 2.0 min on 16 vCPUs (AMD EPYC).", "phonopy, phonon spectrum and thermal properties from given force constants (9 atoms): 2 s on 4 vCPUs (Intel Xeon).", "phonopy, phonon density of states from given force constants (9 atoms): 2 s on 4 vCPUs (Intel Xeon).", "phonopy, phonon dispersion from given force constants (9 atoms): 1 s on 4 vCPUs (Intel Xeon).", "Together these used 35 vCPU-hours."]}}